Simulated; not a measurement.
{"formula": "Mg2VO3(PO4)", "space_group": "Cm", "property": "effective masses", "method": {"name": "r²SCAN without spin–orbit coupling or phonons, as the bare bands' conductivity masses, averaged over each edge's carriers at 300 K", "program": "The DFT code and BoltzTraP2 26.3.1"}, "notes": ["A carrier's mass is the harmonic mean over directions.", "The distance to the next band is the least at one k-point, among the states within 0.1 eV of the edge.", "Coordinates of k are in the reciprocal axes of the conventional cell.", "The remaining notes are on the crystal's structure and ground state.", "In our tests on thirteen oxides of pentavalent V, the gap in r²SCAN was from 13% narrower than the measured one to 30% wider, and more often wider."], "caution": "Some of these results are doubtful; see the notes after them.", "structure": {"cell": {"a": 6.391, "b": 8.445, "c": 4.736, "beta": 103.15}, "sites": [["Mg", "4b", 0, 0.1893, 0], ["V", "2a", 0.2606, 0, 0.5975], ["P", "2a", 0.7276, 0, 0.4051], ["O", "2a", 0.1166, 0, 0.2489], ["O", "2a", 0.5243, 0, 0.5332], ["O", "2a", 0.9124, 0, 0.6813], ["O", "4b", 0.227, 0.3504, 0.2229], ["O", "4b", 0.2613, 0.169, 0.7904]], "relaxed_in": "r²SCAN", "starting_structure": "a calculated one from the Open Quantum Materials Database"}, "values": {"electron_mass_mₑ": 11, "electron_masses_by_direction_mₑ": {"along b": 8.5, "at 24° from the normal to the ab plane": 11, "at 8° from [10−1]": 14}, "electron_density_of_states_mass_mₑ": 12, "effective_density_of_conduction_states_at_300_K_per_cm3": 1e+21, "conduction_bottom_at": "near k = (0.2, 0, −0.1)", "distance_to_the_next_conduction_band_eV": 0.08, "hole_mass_mₑ": 5.8, "hole_masses_by_direction_mₑ": {"at 11° from [10−1]": 4.1, "at 20° from the normal to the ab plane": 6.4, "along b": 8.6}, "hole_density_of_states_mass_mₑ": 7.5, "effective_density_of_valence_states_at_300_K_per_cm3": 5.1e+20, "valence_top_at": "zone-boundary point k = (0, 0, 0.5)", "distance_to_the_next_valence_band_eV": 0.0}, "ground_state": {"method": "r²SCAN", "program": "dft", "energy_above_hull_meV_per_atom": 8, "magnetic_order": "none"}, "notes_on_the_results": {"notes": ["HSE06 puts the conduction bottom at Γ, so the electrons' masses may differ from these.", "HSE06 puts the valence top at Γ, so the holes' masses may differ from these."], "on_the_method": {"known_error": "We have no test on bands as narrow as its electrons' and holes', whose masses depend strongly on the functional, and whose real carriers often hop as small polarons."}}, "run_times": {"this_property": ["r²SCAN single point with band energies, 2 runs (11 atoms, 80 k-points): 8 s (bands at 1 k-point) and 22 s (bands at 125 k-points) on 4 vCPUs (AMD EPYC).", "r²SCAN single point with band energies, 4 runs (11 atoms, 80 k-points): from 8 s (bands at 166 k-points) to 13 s (bands at 320 k-points) on 16 vCPUs (AMD EPYC), summing to 46 s.", "BoltzTraP2, band interpolation and Boltzmann transport (11 atoms, 6 bands, 544 irreducible k-points): 22 s on 4 vCPUs (AMD EPYC).", "Together these used 16 vCPU-minutes."]}}